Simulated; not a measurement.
{"material": "amorphous SiO₂/largely crystalline HfO₂ with an oxide layer of 75% Ti and 25% Ce", "family": "dipole layers between amorphous silica and largely crystalline hafnia", "design": {"dopant": "Ti", "codopant": "Ce", "share": 25}, "added_cations_1e14_per_cm2": {"Ce": 1.81, "Ti": 5.44}, "method": "Learned potentials made this structure. NEP89 quenched the two films, and PET-MAD relaxed them, and then, with every mass set to 25 u, melted the middle of the stack at 5000 K, held it at 3200 K for 4.5 ps, cooled it to 1400 K in 9 ps and then to 100 K, and relaxed it. r²SCAN at 500 eV (PAW, Γ point, dipole correction) then relaxed it for up to 12 steps, towards 0.12 eV/Å. Atoms tagged 0 stayed where the potentials put them, and those tagged 2 moved as one body. The undoped stacks' and crystalline oxides' values were calculated beforehand in the DFT code, with the same PAW files. A threshold shift is the vacuum step of a blank, which is the same stack with a layer of HfO₂, less this stack's.", "check_against_measurements": "This method missed its check: for six elements, differences between mean shifts were 0.32 V off, where 0.25 was allowed and predicting no change gives 0.44. That supports a large change's direction, and not its size. The other quantities are unchecked. No measured shift was compared for Ce. Measured with Ti alone, in other stacks: about +0.25 V for 1 nm of its oxide (Maeng et al., Applied Physics Letters 96, 082905, 2010).", "limits": "There is no silicon channel, gate metal or fixed charge, and the layer was put at the interface by hand. The potentials have no explicit long-range electrostatics. PET-MAD's energies favour large dipoles more than r²SCAN's do, so it probably exaggerates differences between layers. The slab's free faces can set its gap. The melt's height is fixed by an assumed volume for each oxide, which the added thickness mostly repeats.", "note": "This is one small glass. Its step scatters from glass to glass by 0.6 to 1.2 V, depending on the layer, so only the mean of many is a prediction. A state's shares are as the DFT code divides it among the atoms, and another division would give other shares.", "zero_of_the_shifts": "The blank only adds HfO₂ to HfO₂, which should shift nothing, yet its vacuum step lies 0.26 ± 0.05 V from that of the stack with no layer, for an unknown cause. So the zero of these shifts is unsure by about that much, and those from the blank were mostly more negative than the measured ones.", "threshold_shift_of_all_cells_V": {"mean": -0.278, "standard_error": 0.061, "cells": 122, "mean_from_the_stack_with_no_layer": -0.015}, "r2SCAN": {"vacuum_step_hafnia_less_silica_eV": -1.216, "slab_gap_eV": 1.48, "highest_filled_state_shares": {"Si": 0.0, "O": 0.95, "Hf": 0.05, "Ti": 0.0, "Ce": 0.0}, "lowest_empty_state_shares": {"Si": 0.0, "O": 0.04, "Hf": 0.0, "Ti": 0.01, "Ce": 0.95}, "threshold_shift_V": -0.032, "largest_force_left_eV_per_angstrom": 0.19, "dopants": {"Ce": {"effective_coordination_number": 5.1, "oxygen_bond_angstrom": 2.251, "share_of_its_oxygens_on_Si": 0.3, "share_of_its_oxygens_on_Hf": 0.4}, "Ti": {"effective_coordination_number": 4.52, "oxygen_bond_angstrom": 1.888, "share_of_its_oxygens_on_Si": 0.17, "share_of_its_oxygens_on_Hf": 0.71}}, "Si_O_Si_bridges": 42, "oxygens_on_one_Si": 11, "O_O_bonds": 0}, "structure_from_the_learned_potentials": {"cell_angstrom": [10.5, 10.5, 29.0], "elements": "Si O O O O O O Si O Si O O Si O Si Si O O O O O O O Si O Si Si Si O Si O O Si O Si O O O Si Si O O O O O O Si Si O O O O O O Si Si O O O O O Si Si O O O O Si O Si O Si Hf O O Hf O O Hf Hf Hf O O Hf O O Hf O O O O O O Hf Hf O O Hf O O O O O O O O Hf O O Hf O O Hf Hf O O Hf O O O O O O Hf O Hf O O O Hf O O O Hf Hf Hf Hf O O O O O Hf Hf Ti O O Ce O O Ti Ce O Ti O O O O O O O Ti Ti Ti O O O O", "tags": "111010101010111010011001010101100011111010010110000111001101001101000001211112221112221121212212111211121112221221221211222121111212212121212222111111111111111111111111", "positions_angstrom": [[8.13, 7.833, 10.238], [2.301, 10.402, 11.285], [3.926, 6.159, 12.951], [4.388, 4.452, 6.084], [4.096, 9.102, 9.906], [7.135, 4.186, 6.017], [2.171, 2.575, 11.836], [8.097, 5.47, 6.392], [7.644, 3.738, 9.99], [2.338, 1.19, 5.828], [6.497, 1.392, 9.828], [5.652, 2.505, 7.461], [5.229, 7.97, 9.628], [7.618, 6.288, 10.118], [1.452, 3.779, 10.989], [0.326, 8.301, 8.453], [7.215, 4.504, 16.548], [5.387, 7.601, 8.062], [7.51, 8.94, 6.995], [4.917, 6.096, 15.478], [6.663, 8.056, 14.15], [2.685, 3.723, 7.796], [7.8, 0.941, 7.586], [3.991, 2.72, 15.146], [9.202, 10.196, 5.44], [7.334, 2.396, 10.811], [0.176, 9.542, 5.771], [3.752, 5.625, 14.455], [9.549, 5.746, 5.691], [3.031, 1.358, 11.233], [0.126, 4.263, 11.758], [5.148, 8.707, 5.8], [6.307, 1.23, 8.233], [0.181, 9.492, 7.385], [2.604, 8.995, 10.546], [4.668, 6.656, 10.451], [9.392, 8.162, 9.259], [6.681, 8.606, 10.036], [7.387, 5.052, 9.117], [5.132, 10.328, 6.056], [4.266, 3.152, 16.643], [1.743, 5.409, 5.856], [5.978, 4.854, 8.298], [2.522, 5.048, 10.904], [0.517, 6.892, 7.663], [3.335, 1.7, 9.639], [3.391, 6.329, 11.438], [0.481, 6.482, 6.089], [0.49, 7.967, 5.303], [2.345, 2.781, 5.371], [3.814, 0.568, 5.511], [8.572, 8.238, 11.719], [1.534, 8.72, 9.384], [9.913, 4.469, 15.505], [2.765, 4.144, 6.226], [6.256, 7.944, 6.731], [8.684, 1.958, 11.545], [0.124, 2.227, 13.973], [8.501, 5.274, 7.968], [6.368, 2.805, 12.116], [6.557, 0.323, 5.393], [7.849, 10.387, 6.324], [6.885, 1.529, 15.808], [3.744, 3.999, 14.22], [1.267, 0.123, 5.199], [1.136, 3.011, 9.551], [5.297, 0.058, 7.682], [2.272, 2.344, 8.541], [1.971, 1.234, 7.412], [5.749, 4.013, 6.907], [7.004, 6.656, 6.112], [5.706, 1.551, 12.918], [9.93, 2.108, 23.366], [7.145, 0.371, 20.005], [5.507, 2.001, 14.619], [0.372, 5.622, 19.688], [4.218, 9.132, 14.945], [3.532, 3.856, 23.793], [2.089, 7.355, 22.271], [4.68, 5.604, 23.359], [7.816, 9.23, 13.214], [1.576, 3.844, 16.52], [3.822, 0.216, 17.099], [9.928, 5.607, 23.375], [5.93, 5.606, 21.774], [5.972, 0.354, 23.74], [0.336, 2.148, 19.68], [1.792, 7.249, 20.152], [8.78, 7.358, 23.801], [4.573, 0.073, 19.704], [8.783, 0.364, 23.801], [1.794, 0.401, 20.193], [8.781, 3.855, 23.796], [4.678, 9.102, 23.365], [0.588, 9.031, 19.661], [0.679, 9.1, 21.789], [7.297, 7.715, 20.178], [8.181, 4.005, 18.433], [9.833, 7.361, 19.904], [0.723, 3.858, 23.739], [10.074, 7.015, 15.826], [2.277, 6.053, 15.092], [9.342, 2.284, 18.085], [3.207, 9.104, 21.977], [1.594, 5.933, 17.955], [2.233, 9.112, 18.434], [2.902, 3.775, 18.072], [8.459, 2.108, 21.977], [0.723, 0.357, 23.739], [7.345, 7.357, 22.268], [3.946, 2.351, 19.101], [3.531, 7.355, 23.792], [9.93, 9.106, 23.376], [8.286, 7.344, 18.51], [8.458, 9.109, 21.99], [3.204, 5.605, 21.976], [5.766, 8.895, 19.654], [0.686, 2.106, 21.784], [8.11, 2.265, 15.099], [7.125, 9.154, 17.995], [0.678, 5.61, 21.787], [3.21, 2.104, 21.983], [5.972, 3.862, 23.74], [5.796, 1.867, 19.672], [3.532, 0.353, 23.796], [3.258, 7.235, 18.616], [8.097, 5.375, 13.87], [6.894, 5.731, 18.68], [1.793, 3.905, 19.912], [7.346, 0.358, 22.273], [9.723, 8.852, 17.926], [8.457, 5.608, 21.986], [5.971, 7.352, 23.735], [5.94, 8.624, 15.895], [7.343, 3.858, 22.267], [8.47, 0.224, 18.219], [4.678, 2.105, 23.372], [9.865, 0.281, 19.668], [5.932, 2.112, 21.789], [6.676, 0.31, 12.853], [0.722, 7.357, 23.749], [5.932, 9.101, 21.782], [2.094, 3.855, 22.267], [2.095, 0.354, 22.268], [10.186, 9.008, 15.922], [4.959, 7.859, 17.609], [1.352, 9.608, 15.684], [9.158, 3.456, 13.095], [9.42, 5.6, 18.06], [9.491, 0.271, 16.466], [3.048, 10.284, 15.549], [0.078, 2.138, 15.969], [9.379, 9.262, 14.378], [5.855, 5.732, 17.165], [6.769, 10.432, 15.614], [7.014, 3.423, 19.929], [1.613, 1.832, 18.096], [9.728, 3.911, 19.931], [7.318, 7.037, 16.512], [2.502, 7.698, 11.504], [2.912, 1.54, 14.895], [0.894, 5.593, 16.162], [3.042, 0.526, 18.742], [8.46, 5.705, 15.507], [4.184, 5.365, 18.149], [6.804, 1.72, 17.484], [4.294, 1.234, 12.248], [4.392, 7.588, 20.112]]}, "structure_after_r2SCAN": {"cell_angstrom": [10.5, 10.5, 29.0], "elements": "Si O O O O O O Si O Si O O Si O Si Si O O O O O O O Si O Si Si Si O Si O O Si O Si O O O Si Si O O O O O O Si Si O O O O O O Si Si O O O O O Si Si O O O O Si O Si O Si Hf O O Hf O O Hf Hf Hf O O Hf O O Hf O O O O O O Hf Hf O O Hf O O O O O O O O Hf O O Hf O O Hf Hf O O Hf O O O O O O Hf O Hf O O O Hf O O O Hf Hf Hf Hf O O O O O Hf Hf Ti O O Ce O O Ti Ce O Ti O O O O O O O Ti Ti Ti O O O O", "tags": "111010101010111010011001010101100011111010010110000111001101001101000001211112221112221121212212111211121112221221221211222121111212212121212222111111111111111111111111", "positions_angstrom": [[8.15, 7.799, 10.22], [2.361, 10.361, 11.275], [4.008, 5.846, 12.865], [4.388, 4.452, 6.084], [4.112, 9.05, 9.908], [7.135, 4.186, 6.017], [2.395, 2.533, 11.817], [8.097, 5.47, 6.392], [7.63, 3.707, 9.978], [2.338, 1.19, 5.828], [6.492, 1.351, 9.818], [5.652, 2.505, 7.461], [5.26, 7.939, 9.63], [7.612, 6.263, 10.106], [1.556, 3.694, 11.018], [0.326, 8.301, 8.453], [7.366, 3.601, 16.304], [5.387, 7.601, 8.062], [7.51, 8.94, 6.995], [5.0, 5.663, 15.379], [6.741, 7.407, 13.98], [2.685, 3.723, 7.796], [7.8, 0.941, 7.586], [4.289, 2.252, 15.003], [9.202, 10.196, 5.44], [7.483, 2.29, 10.699], [0.176, 9.542, 5.771], [3.895, 5.143, 14.296], [9.549, 5.746, 5.691], [3.166, 1.279, 11.164], [0.262, 4.043, 11.902], [5.148, 8.707, 5.8], [6.307, 1.23, 8.233], [0.181, 9.492, 7.385], [2.633, 8.928, 10.561], [4.713, 6.607, 10.434], [9.385, 8.157, 9.227], [6.706, 8.575, 10.035], [7.388, 5.033, 9.113], [5.132, 10.328, 6.056], [4.64, 2.775, 16.479], [1.743, 5.409, 5.856], [5.978, 4.854, 8.298], [2.522, 5.021, 10.836], [0.517, 6.892, 7.663], [3.383, 1.667, 9.575], [3.446, 6.243, 11.404], [0.481, 6.482, 6.089], [0.49, 7.967, 5.303], [2.345, 2.781, 5.371], [3.814, 0.568, 5.511], [8.639, 8.109, 11.7], [1.533, 8.649, 9.426], [10.069, 3.671, 15.371], [2.765, 4.144, 6.226], [6.256, 7.944, 6.731], [8.92, 1.778, 11.174], [0.355, 1.497, 13.805], [8.501, 5.274, 7.968], [6.71, 2.493, 12.17], [6.557, 0.323, 5.393], [7.849, 10.387, 6.324], [7.077, 0.782, 15.558], [4.095, 3.532, 14.052], [1.267, 0.123, 5.199], [1.162, 2.952, 9.592], [5.297, 0.058, 7.682], [2.272, 2.344, 8.541], [1.971, 1.234, 7.412], [5.749, 4.013, 6.907], [7.004, 6.656, 6.112], [5.94, 1.18, 12.751], [9.882, 1.298, 23.152], [7.099, -0.457, 19.759], [5.761, 1.47, 14.482], [0.348, 4.835, 19.481], [4.312, 8.494, 14.76], [3.484, 3.046, 23.579], [2.042, 6.545, 22.057], [4.632, 4.795, 23.145], [7.844, 8.794, 13.329], [1.84, 3.073, 16.246], [3.853, -0.448, 16.891], [9.88, 4.797, 23.161], [5.882, 4.796, 21.56], [5.924, -0.455, 23.526], [0.35, 1.342, 19.467], [1.755, 6.474, 19.923], [8.732, 6.548, 23.587], [4.516, -0.685, 19.53], [8.736, -0.446, 23.587], [1.759, -0.375, 19.977], [8.733, 3.046, 23.582], [4.631, 8.292, 23.151], [0.54, 8.234, 19.462], [0.632, 8.29, 21.575], [7.209, 6.879, 19.928], [8.234, 3.13, 18.24], [9.784, 6.548, 19.721], [0.675, 3.048, 23.525], [10.234, 6.229, 15.728], [2.401, 5.412, 14.929], [9.434, 1.485, 17.866], [3.16, 8.294, 21.763], [1.593, 5.112, 17.762], [2.147, 8.378, 18.193], [2.966, 3.081, 17.918], [8.411, 1.298, 21.763], [0.676, -0.453, 23.525], [7.297, 6.547, 22.054], [3.99, 1.606, 18.821], [3.484, 6.545, 23.578], [9.883, 8.296, 23.162], [8.25, 6.523, 18.313], [8.41, 8.299, 21.776], [3.156, 4.796, 21.762], [5.718, 8.13, 19.403], [0.638, 1.296, 21.57], [8.365, 1.428, 14.866], [7.146, 8.343, 17.718], [0.63, 4.8, 21.573], [3.162, 1.294, 21.768], [5.925, 3.052, 23.526], [5.763, 1.063, 19.52], [3.484, -0.457, 23.582], [3.268, 6.512, 18.426], [8.271, 4.701, 13.792], [6.824, 4.838, 18.406], [1.8, 3.119, 19.694], [7.298, -0.452, 22.059], [9.719, 8.031, 17.75], [8.409, 4.798, 21.772], [5.924, 6.542, 23.521], [5.957, 7.798, 15.757], [7.295, 3.048, 22.053], [8.479, -0.58, 18.006], [4.631, 1.295, 23.158], [9.83, -0.51, 19.478], [5.885, 1.302, 21.575], [6.822, -0.113, 12.64], [0.674, 6.548, 23.535], [5.885, 8.291, 21.568], [2.046, 3.045, 22.053], [2.047, -0.456, 22.054], [10.38, 8.302, 15.81], [4.818, 7.446, 17.511], [1.437, 9.235, 15.456], [9.375, 2.85, 13.017], [9.383, 4.79, 17.874], [9.6, -0.524, 16.328], [3.193, 9.734, 15.275], [0.296, 1.297, 15.775], [9.532, 8.44, 14.32], [5.899, 4.676, 16.882], [6.911, 9.681, 15.306], [7.027, 2.585, 19.711], [1.639, 1.063, 17.88], [9.732, 3.104, 19.74], [7.326, 6.162, 16.339], [2.6, 7.639, 11.554], [3.218, 1.066, 14.78], [1.039, 4.8, 15.955], [3.006, -0.278, 18.514], [8.631, 4.972, 15.431], [4.172, 4.698, 17.958], [6.94, 0.925, 17.216], [4.504, 1.079, 12.071], [4.356, 6.827, 19.941]]}, "run_times": ["melt and quench of 2 cells with the learned potential PET-MAD, 64 runs (168 atoms): 2,931 to 5,860 s each on 4 vCPUs (AMD EPYC).", "r²SCAN relaxation, 128 runs (168 atoms): 215 to 11,271 s each on 16 vCPUs (AMD EPYC, Intel Xeon).", "HSE06 single point, 4 runs (168 atoms): 455 to 694 s each on 16 vCPUs (AMD EPYC)."]}